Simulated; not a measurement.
{"formula": "Tl2BaRuF8", "space_group": "P2/m", "property": "orbital make-up of the electronic states", "method": {"name": "r²SCAN, with Löwdin's projections of the states", "program": "our DFT code", "known_error": "In our tests on 61 crystals, our DFT code and VASP agreed within 0.05 eV on a centre and 1 point on a share nine times in ten, but another choice of orbitals often changes a share by 10 to 60% of itself, and typically moves a centre by 0.1 eV, or by 0.3 for an early metal's d and 0.7 for a metal's p."}, "notes": ["Our DFT code projects the states on free atoms' orbitals, made orthogonal by Löwdin's method, and our own script averages over energy, so counts and shares are approximate.", "A shell's centre is the mean energy of the middle 80% of its filled states, over all its element's atoms, and its marks are the means around their 10% and 90% points. Its count includes its share of the bonds, so a formally empty shell has one too.", "What a shell has below the lowest energy that is counted, as in the 2s bands of N, O and F, is left out, so its count can be short.", "Energies are from the valence-band top, and states are counted down to −12 eV, or −17 for Tl 6s and Ba 5p. A shell may have gaps between its marks, so its centre is a mean and needn't be a level. Weight in a distant band can pull a mark far out, and the centre too.", "The shares of the highest filled and the lowest empty state are means over any states that are degenerate with them. Those within 0.3 eV can differ, since a flatter band nearby can outweigh that state.", "The rest of the states lies in shells that aren't named, such as most elements' outer s, or in no orbital, as between the atoms. Most metals' empty p shells aren't projected on, so their neighbours' counts and shares take in part of that weight.", "The empty d shell of Ba is projected on for the shares, and not for the counts.", "The d shell of Ba is wide enough to take in part of the neighbours' states, so its weight in the filled states can be too high.", "These states are calculated without spin–orbit coupling, which would split Ba 5p and Tl 6p.", "The remaining notes are on the crystal's structure and ground state.", "The magnetic orders were compared without spin–orbit coupling, which is strong on Ru, and can change which is lowest.", "r²SCAN can choose the wrong magnetic order, or give one to a crystal that really has none."], "caution": "The crystal's structure or ground state is in some doubt; see the notes after the results.", "structure": {"cell": {"a": 4.514, "b": 7.799, "c": 6.36, "beta": 95.07}, "sites": [["Tl", "2i", 0, 0.2608, 0], ["Ba", "1g", 0.5, 0, 0.5], ["Ru", "1h", 0.5, 0.5, 0.5], ["F", "2m", -0.0066, 0, 0.2602], ["F", "2n", 0.1365, 0.5, 0.3339], ["F", "4o", 0.3997, 0.3107, 0.6857]], "relaxed_in": "r²SCAN", "starting_structure": "a calculated one from the Alexandria database"}, "values": {"filled_shells": {"Tl 6s": {"electrons_per_atom": 1.9, "centre_eV": -3.22, "lower_mark_eV": -5.9, "upper_mark_eV": -1.2}, "Tl 6p": {"electrons_per_atom": 0.4, "centre_eV": -4.12, "lower_mark_eV": -6.8, "upper_mark_eV": -1.8}, "Ba 5p": {"electrons_per_atom": 5.9, "centre_eV": -11.31, "lower_mark_eV": -11.4, "upper_mark_eV": -10.5}, "Ru 4d": {"electrons_per_atom": 5.6, "centre_eV": -3.8, "lower_mark_eV": -7.1, "upper_mark_eV": -0.3}, "F 2p": {"electrons_per_atom": 5.6, "centre_eV": -4.27, "lower_mark_eV": -6.4, "upper_mark_eV": -2.6}}, "shares_within_0.3_eV_of_the_valence_band_top_percent": {"Ru 4d": 73, "F 2p": 23, "Tl 6s": 1, "Tl 6p": 1, "the rest": 2}, "shares_within_0.3_eV_of_the_conduction_band_bottom_percent": {"Ru 4d": 74, "F 2p": 22, "Tl 6p": 2, "Tl 6s": 1, "the rest": 1}, "shares_of_the_highest_filled_state_percent": {"Ru 4d": 72, "F 2p": 25, "Tl 6s": 1, "the rest": 2}, "shares_of_the_lowest_empty_state_percent": {"Ru 4d": 74, "F 2p": 21, "Tl 6p": 3, "Tl 6s": 1, "the rest": 2}}, "ground_state": {"method": "r²SCAN", "program": "our DFT code", "energy_above_hull_meV_per_atom": 68, "magnetic_order": "antiferromagnetic"}, "notes_on_the_results": {"notes": ["The highest energy at which Ba 5p holds most of the states is −11.14 eV, and the next band begins 0.90 eV above that.", "The remaining notes are on the crystal's structure and ground state.", "Without a U, the gap in r²SCAN of a compound with moments on an open d shell can be several times too narrow."]}, "run_times": {"this_property": ["Our DFT code, r²SCAN single point with density of states, 2 runs (24 atoms, 84 k-points, 455-point k-mesh for the density of states, spin-polarised): 2.9 min each on 16 vCPUs (Intel Xeon).", "Of these, the runs added for the analysis of the shells (methods run: r²SCAN) used 47 vCPU-minutes.", "Of these, the runs added for the analysis of the band edges (methods run: r²SCAN) used 47 vCPU-minutes.", "A calculation may also rest on runs that weren't added for it."]}}